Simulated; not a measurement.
{"material": "amorphous SiO₂/largely crystalline HfO₂ with an oxide layer of 50% Ge and 50% Ti", "family": "dipole layers between amorphous silica and largely crystalline hafnia", "design": {"dopant": "Ge", "codopant": "Ti", "share": 50}, "added_cations_1e14_per_cm2": {"Ge": 3.63, "Ti": 3.63}, "method": "Learned potentials made this structure. NEP89 quenched the two films, and PET-MAD relaxed them, and then, with every mass set to 25 u, melted the middle of the stack at 5000 K, held it at 3200 K for 4.5 ps, cooled it to 1400 K in 9 ps and then to 100 K, and relaxed it. r²SCAN at 500 eV (PAW, Γ point, dipole correction) then relaxed it for up to 12 steps, towards 0.12 eV/Å. Atoms tagged 0 stayed where the potentials put them, and those tagged 2 moved as one body. The undoped stacks' and crystalline oxides' values were calculated beforehand in the DFT code, with the same PAW files. A threshold shift is the vacuum step of a blank, which is the same stack with a layer of HfO₂, less this stack's.", "check_against_measurements": "This method missed its check: for six elements, differences between mean shifts were 0.32 V off, where 0.25 was allowed and predicting no change gives 0.44. That supports a large change's direction, and not its size. The other quantities are unchecked. No measured shift was compared for Ge. Measured with Ti alone, in other stacks: about +0.25 V for 1 nm of its oxide (Maeng et al., Applied Physics Letters 96, 082905, 2010).", "limits": "There is no silicon channel, gate metal or fixed charge, and the layer was put at the interface by hand. The potentials have no explicit long-range electrostatics. PET-MAD's energies favour large dipoles more than r²SCAN's do, so it probably exaggerates differences between layers. The slab's free faces can set its gap. The melt's height is fixed by an assumed volume for each oxide, which the added thickness mostly repeats.", "note": "This is one small glass. Its step scatters from glass to glass by 0.6 to 1.2 V, depending on the layer, so only the mean of many is a prediction. A state's shares are as the DFT code divides it among the atoms, and another division would give other shares.", "zero_of_the_shifts": "The blank only adds HfO₂ to HfO₂, which should shift nothing, yet its vacuum step lies 0.26 ± 0.05 V from that of the stack with no layer, for an unknown cause. So the zero of these shifts is unsure by about that much, and those from the blank were mostly more negative than the measured ones. This layer's mean shift is negative from the blank and positive from the stack with no layer, so the calculation doesn't show which way it moves a threshold.", "threshold_shift_of_all_cells_V": {"mean": -0.12, "standard_error": 0.07, "cells": 124, "mean_from_the_stack_with_no_layer": 0.134}, "r2SCAN": {"vacuum_step_hafnia_less_silica_eV": -1.635, "slab_gap_eV": 3.053, "highest_filled_state_shares": {"O": 0.95, "Si": 0.0, "Hf": 0.04, "Ge": 0.01, "Ti": 0.0}, "lowest_empty_state_shares": {"O": 0.2, "Si": 0.02, "Hf": 0.0, "Ge": 0.0, "Ti": 0.78}, "threshold_shift_V": 0.659, "largest_force_left_eV_per_angstrom": 0.099, "dopants": {"Ge": {"effective_coordination_number": 4.18, "oxygen_bond_angstrom": 1.769, "share_of_its_oxygens_on_Si": 0.35, "share_of_its_oxygens_on_Hf": 0.53}, "Ti": {"effective_coordination_number": 4.17, "oxygen_bond_angstrom": 1.856, "share_of_its_oxygens_on_Si": 0.53, "share_of_its_oxygens_on_Hf": 0.35}}, "Si_O_Si_bridges": 40, "oxygens_on_one_Si": 16, "O_O_bonds": 0}, "structure_from_the_learned_potentials": {"cell_angstrom": [10.5, 10.5, 29.0], "elements": "O O O O O O Si O Si Si Si O O O O O Si Si Si O O O O O O Si Si Si O O O Si O O O O Si O O O O Si O O O O Si Si O O Si Si O O Si O O O O O Si Si Si Si O O O Si O O O Si O O Hf O O Hf O Hf O O O Hf O Hf O O O O Hf O Hf Hf Hf Hf O O O O O O Hf O O O Hf O Hf O O O O Hf O O Hf Hf O O O Hf O O Hf O Hf O O O Hf Hf O O O Hf Hf O O O O Hf O O O O Ge O O O O O O Ti O Ge O O Ge Ge O O O O O Ti Ti Ti", "tags": "101110011011010001010010011000100001011110010000100011110011111001010101211122122221221112212111211211222111121122221212211221122111221221112221111111111111111111111111", "positions_angstrom": [[8.094, 2.575, 9.89], [5.072, 6.774, 6.444], [5.819, 8.296, 10.673], [8.209, 4.14, 11.817], [2.645, 5.994, 12.705], [7.881, 7.636, 6.107], [1.552, 8.604, 6.449], [8.393, 8.181, 10.26], [2.925, 5.418, 9.649], [4.148, 9.952, 6.282], [8.457, 9.556, 11.105], [1.549, 6.347, 9.593], [2.979, 3.093, 6.351], [4.022, 1.818, 13.161], [3.766, 5.393, 8.174], [9.77, 1.144, 8.539], [4.413, 2.364, 6.583], [3.917, 7.652, 15.241], [8.202, 1.289, 8.942], [2.423, 4.111, 10.537], [1.189, 4.68, 7.933], [5.832, 3.13, 6.275], [1.711, 0.305, 12.517], [2.469, 7.542, 7.314], [9.342, 5.638, 5.386], [1.951, 7.453, 13.03], [4.408, 0.824, 11.802], [9.357, 4.074, 5.832], [6.7, 7.83, 8.298], [0.802, 9.751, 7.313], [1.695, 8.325, 11.709], [0.252, 5.694, 8.794], [4.373, 0.968, 5.734], [9.897, 6.681, 7.794], [2.63, 5.498, 5.851], [7.149, 5.967, 10.185], [3.447, 0.871, 8.736], [10.455, 2.755, 11.191], [0.866, 9.963, 9.931], [8.573, 1.527, 12.39], [6.6, 0.387, 14.607], [7.42, 2.819, 6.555], [1.883, 1.278, 8.553], [4.677, 4.308, 12.623], [0.444, 3.66, 5.744], [4.423, 2.023, 8.171], [1.805, 4.212, 6.476], [0.62, 0.262, 8.552], [7.127, 6.138, 17.094], [3.784, 10.035, 7.874], [9.432, 7.019, 6.253], [6.34, 7.835, 6.721], [4.398, 9.834, 12.448], [9.709, 5.26, 9.959], [6.971, 7.53, 9.819], [0.562, 7.378, 13.834], [8.34, 2.939, 5.146], [7.462, 1.465, 7.488], [5.226, 6.876, 12.808], [3.698, 0.81, 10.363], [4.999, 3.145, 13.667], [8.475, 5.516, 11.013], [4.197, 5.787, 12.188], [3.541, 6.37, 6.899], [8.438, 3.956, 7.23], [7.898, 0.049, 9.928], [2.795, 9.296, 5.577], [8.841, 2.734, 11.331], [5.598, 9.187, 6.157], [7.356, 9.61, 12.377], [0.24, 7.899, 5.71], [0.956, 9.771, 11.539], [7.729, 3.06, 21.835], [5.493, 1.104, 16.77], [3.196, 8.113, 18.421], [2.041, 6.217, 18.701], [7.728, 10.062, 21.836], [3.89, 1.307, 22.333], [4.455, 6.136, 15.296], [1.225, 6.556, 23.428], [7.773, 1.309, 23.793], [10.257, 6.558, 22.034], [10.256, 3.058, 22.036], [3.136, 1.739, 18.188], [2.52, 4.806, 23.804], [1.225, 3.056, 23.428], [9.689, 8.387, 20.253], [1.577, 1.297, 19.569], [9.475, 6.338, 18.196], [7.772, 4.808, 23.791], [6.48, 3.055, 23.422], [4.238, 8.243, 20.224], [9.142, 4.807, 22.32], [8.698, 1.14, 18.186], [0.351, 2.95, 19.922], [5.715, 9.902, 19.749], [0.079, 1.306, 23.848], [4.117, 4.998, 20.309], [7.634, 9.116, 16.671], [5.333, 1.305, 23.854], [2.757, 1.637, 16.206], [5.012, 9.267, 17.887], [1.226, 10.055, 23.428], [0.078, 4.808, 23.85], [2.479, 6.56, 21.846], [7.113, 0.569, 19.063], [8.726, 7.447, 16.615], [10.064, 4.84, 20.246], [2.097, 1.25, 14.345], [10.255, 10.056, 22.037], [3.028, 8.152, 13.983], [6.761, 8.165, 19.742], [5.003, 10.056, 22.041], [6.479, 6.555, 23.422], [2.52, 1.31, 23.805], [5.332, 8.305, 23.853], [5.77, 6.542, 19.996], [9.143, 1.307, 22.321], [6.964, 4.982, 19.665], [2.478, 3.061, 21.845], [7.73, 6.56, 21.835], [0.241, 6.747, 19.761], [8.223, 1.533, 16.328], [2.52, 8.309, 23.802], [3.892, 8.306, 22.331], [0.078, 8.2, 16.657], [5.367, 5.035, 16.66], [5.332, 4.806, 23.853], [7.772, 8.308, 23.79], [4.146, 3.781, 17.783], [0.614, 10.068, 19.985], [8.181, 4.726, 18.247], [0.078, 8.305, 23.85], [5.004, 3.056, 22.041], [2.956, 7.892, 16.484], [6.48, 10.055, 23.423], [9.143, 8.306, 22.32], [2.0, 3.526, 18.866], [4.27, 0.937, 19.688], [4.598, 6.324, 18.22], [5.004, 6.555, 22.039], [3.89, 4.806, 22.332], [2.478, 10.062, 21.846], [0.757, 0.078, 15.27], [0.111, 4.948, 12.792], [5.947, 1.27, 11.627], [3.203, 4.884, 18.841], [8.68, 6.63, 12.205], [8.87, 6.302, 15.001], [4.119, 6.024, 10.595], [9.64, 1.246, 20.236], [1.583, 8.363, 19.685], [9.447, 3.049, 18.406], [5.673, 8.589, 12.421], [4.906, 3.487, 15.236], [0.854, 9.739, 16.765], [6.937, 3.658, 16.952], [9.855, 9.682, 11.874], [7.039, 0.989, 13.014], [9.759, 6.275, 13.531], [5.219, 8.649, 15.121], [6.572, 2.668, 13.75], [10.22, 10.339, 18.094], [1.618, 2.943, 13.536], [2.257, 10.003, 17.849], [5.996, 9.786, 16.335], [1.216, 3.798, 11.994], [6.598, 2.128, 15.798]]}, "structure_after_r2SCAN": {"cell_angstrom": [10.5, 10.5, 29.0], "elements": "O O O O O O Si O Si Si Si O O O O O Si Si Si O O O O O O Si Si Si O O O Si O O O O Si O O O O Si O O O O Si Si O O Si Si O O Si O O O O O Si Si Si Si O O O Si O O O Si O O Hf O O Hf O Hf O O O Hf O Hf O O O O Hf O Hf Hf Hf Hf O O O O O O Hf O O O Hf O Hf O O O O Hf O O Hf Hf O O O Hf O O Hf O Hf O O O Hf Hf O O O Hf Hf O O O O Hf O O O O Ge O O O O O O Ti O Ge O O Ge Ge O O O O O Ti Ti Ti", "tags": "101110011011010001010010011000100001011110010000100011110011111001010101211122122221221112212111211211222111121122221212211221122111221221112221111111111111111111111111", "positions_angstrom": [[8.08, 2.564, 9.897], [5.072, 6.774, 6.444], [5.818, 8.234, 10.686], [8.186, 4.128, 11.808], [2.591, 5.902, 12.65], [7.881, 7.636, 6.107], [1.552, 8.604, 6.449], [8.387, 8.153, 10.213], [2.901, 5.407, 9.63], [4.148, 9.952, 6.282], [8.436, 9.518, 11.065], [1.541, 6.356, 9.58], [2.979, 3.093, 6.351], [3.982, 1.743, 13.084], [3.766, 5.393, 8.174], [9.77, 1.144, 8.539], [4.413, 2.364, 6.583], [3.854, 7.561, 15.125], [8.202, 1.289, 8.942], [2.386, 4.095, 10.486], [1.189, 4.68, 7.933], [5.832, 3.13, 6.275], [1.693, 0.212, 12.467], [2.469, 7.542, 7.314], [9.342, 5.638, 5.386], [1.899, 7.371, 12.961], [4.398, 0.753, 11.762], [9.357, 4.074, 5.832], [6.7, 7.83, 8.298], [0.802, 9.751, 7.313], [1.608, 8.226, 11.64], [0.252, 5.694, 8.794], [4.373, 0.968, 5.734], [9.897, 6.681, 7.794], [2.63, 5.498, 5.851], [7.149, 5.922, 10.133], [3.447, 0.871, 8.736], [10.437, 2.744, 11.191], [0.853, 9.925, 9.901], [8.549, 1.511, 12.392], [6.473, 0.298, 14.503], [7.42, 2.819, 6.555], [1.883, 1.278, 8.553], [4.631, 4.233, 12.517], [0.444, 3.66, 5.744], [4.423, 2.023, 8.171], [1.805, 4.212, 6.476], [0.62, 0.262, 8.552], [6.966, 6.044, 16.985], [3.784, 10.035, 7.874], [9.432, 7.019, 6.253], [6.34, 7.835, 6.721], [4.386, 9.764, 12.399], [9.718, 5.228, 9.951], [6.962, 7.492, 9.809], [0.54, 7.311, 13.814], [8.34, 2.939, 5.146], [7.462, 1.465, 7.488], [5.215, 6.789, 12.784], [3.672, 0.763, 10.343], [4.925, 3.078, 13.571], [8.466, 5.486, 10.98], [4.164, 5.733, 12.15], [3.541, 6.37, 6.899], [8.438, 3.956, 7.23], [7.891, 0.03, 9.903], [2.795, 9.296, 5.577], [8.826, 2.72, 11.34], [5.598, 9.187, 6.157], [7.341, 9.562, 12.339], [0.24, 7.899, 5.71], [0.917, 9.693, 11.497], [7.349, 2.931, 21.654], [5.347, 1.023, 16.633], [2.957, 8.012, 18.246], [1.799, 6.112, 18.523], [7.349, 9.932, 21.654], [3.51, 1.177, 22.151], [4.368, 6.039, 15.182], [0.845, 6.426, 23.246], [7.393, 1.179, 23.611], [9.877, 6.428, 21.852], [9.876, 2.928, 21.854], [2.891, 1.617, 18.086], [2.14, 4.677, 23.622], [0.846, 2.926, 23.247], [9.418, 8.252, 20.093], [1.296, 1.171, 19.43], [9.304, 6.258, 18.057], [7.392, 4.678, 23.609], [6.1, 2.926, 23.241], [3.944, 8.128, 20.068], [8.763, 4.677, 22.138], [8.443, 0.983, 18.03], [0.072, 2.819, 19.768], [5.467, 9.797, 19.659], [-0.301, 1.177, 23.667], [3.801, 4.878, 20.144], [7.505, 9.128, 16.697], [4.953, 1.176, 23.672], [2.648, 1.539, 16.105], [4.791, 9.192, 17.775], [0.846, 9.926, 23.247], [-0.302, 4.678, 23.668], [2.099, 6.43, 21.665], [6.831, 0.459, 18.914], [8.526, 7.396, 16.541], [9.725, 4.711, 20.051], [2.006, 1.197, 14.256], [9.875, 9.926, 21.855], [3.021, 8.09, 13.839], [6.482, 8.048, 19.63], [4.624, 9.926, 21.859], [6.099, 6.425, 23.24], [2.14, 1.18, 23.623], [4.952, 8.175, 23.672], [5.5, 6.414, 19.862], [8.763, 1.177, 22.139], [6.719, 4.881, 19.506], [2.098, 2.931, 21.664], [7.35, 6.43, 21.654], [0.014, 6.633, 19.641], [8.099, 1.464, 16.168], [2.14, 8.179, 23.62], [3.512, 8.176, 22.149], [-0.122, 8.143, 16.489], [5.207, 4.926, 16.575], [4.952, 4.676, 23.672], [7.392, 8.178, 23.608], [3.915, 3.666, 17.643], [0.331, 9.945, 19.865], [8.024, 4.629, 18.158], [-0.302, 8.175, 23.669], [4.624, 2.926, 21.859], [2.821, 7.794, 16.31], [6.1, 9.925, 23.241], [8.763, 8.176, 22.138], [1.728, 3.407, 18.712], [3.993, 0.834, 19.609], [4.384, 6.227, 18.075], [4.624, 6.426, 21.857], [3.51, 4.676, 22.15], [2.098, 9.933, 21.664], [0.586, 0.079, 15.148], [0.041, 4.878, 12.858], [5.931, 1.197, 11.564], [2.932, 4.76, 18.649], [8.683, 6.62, 12.139], [8.708, 6.322, 14.896], [4.087, 6.023, 10.571], [9.342, 1.112, 20.074], [1.301, 8.272, 19.463], [9.213, 2.896, 18.246], [5.657, 8.521, 12.438], [4.782, 3.406, 15.132], [0.644, 9.682, 16.61], [6.767, 3.553, 16.88], [9.824, 9.65, 11.845], [7.01, 0.919, 12.957], [9.704, 6.253, 13.504], [5.166, 8.545, 15.045], [6.5, 2.608, 13.674], [10.012, 10.248, 17.947], [1.631, 2.918, 13.468], [2.073, 9.922, 17.668], [5.843, 9.732, 16.294], [1.187, 3.819, 11.971], [6.475, 2.059, 15.684]]}, "run_times": ["melt and quench of 2 cells with the learned potential PET-MAD, 64 runs (168 atoms): 2,103 to 5,665 s each on 4 vCPUs (AMD EPYC, Intel Xeon).", "r²SCAN relaxation, 126 runs (168 atoms): 106 to 608 s each on 16 vCPUs (AMD EPYC, Intel Xeon).", "HSE06 single point, 4 runs (168 atoms): 455 to 755 s each on 16 vCPUs (AMD EPYC)."]}